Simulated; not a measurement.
{"formula": "Cs2NaSc3F12", "space_group": "R-3m", "property": "orbital make-up of the electronic states", "method": {"name": "r²SCAN, with Löwdin's projections of the states", "program": "our DFT code", "known_error": "In our tests on 61 crystals, our DFT code and VASP agreed within 0.05 eV on a centre and 1 point on a share nine times in ten, but another choice of orbitals often changes a share by 10 to 60% of itself, and typically moves a centre by 0.1 eV, or by 0.3 for an early metal's d and 0.7 for a metal's p."}, "notes": ["Our DFT code projects the states on free atoms' orbitals, made orthogonal by Löwdin's method, and our own script averages over energy, so counts and shares are approximate.", "A shell's centre is the mean energy of the middle 80% of its filled states, over all its element's atoms, and its marks are the means around their 10% and 90% points. Its count includes its share of the bonds, so a formally empty shell has one too.", "What a shell has below the lowest energy that is counted, as in the 2s bands of N, O and F, is left out, so its count can be short.", "Energies are from the valence-band top, and states are counted down to −12 eV, or −17 for Cs 5p. A shell may have gaps between its marks, so its centre is a mean and needn't be a level. Weight in a distant band can pull a mark far out, and the centre too.", "The shares of the highest filled and the lowest empty state are means over any states that are degenerate with them. Those within 0.3 eV can differ, since a flatter band nearby can outweigh that state.", "The rest of the states lies in shells that aren't named, such as most elements' outer s, or in no orbital, as between the atoms. Most metals' empty p shells aren't projected on, so their neighbours' counts and shares take in part of that weight.", "The empty d shell of Cs isn't projected on, so the other atoms' shares take in part of that weight.", "The d shell of Sc is wide enough to take in part of the neighbours' states, so its weight in the filled states can be too high.", "These states are calculated without spin–orbit coupling, which would split Cs 5p.", "The remaining notes are on the crystal's structure and ground state.", "The gap of a halide in r²SCAN is typically 25 to 35% too narrow, by our tests."], "values": {"filled_shells": {"Cs 5p": {"electrons_per_atom": 6.0, "centre_eV": -4.58, "lower_mark_eV": -4.7, "upper_mark_eV": -4.3}, "Sc 3d": {"electrons_per_atom": 1.0, "centre_eV": -2.16, "lower_mark_eV": -3.3, "upper_mark_eV": -0.7}, "F 2p": {"electrons_per_atom": 5.6, "centre_eV": -1.28, "lower_mark_eV": -2.8, "upper_mark_eV": -0.2}}, "shares_within_0.3_eV_of_the_valence_band_top_percent": {"F 2p": 98, "Sc 3d": 1, "the rest": 1}, "shares_within_0.3_eV_of_the_conduction_band_bottom_percent": {"Sc 3d": 93, "F 2p": 5, "the rest": 2}, "shares_of_the_highest_filled_state_percent": {"F 2p": 98, "Sc 3d": 1, "the rest": 1}, "shares_of_the_lowest_empty_state_percent": {"Sc 3d": 96, "F 2p": 2, "the rest": 1}}, "structure": {"cell": {"a": 7.749, "c": 18.716}, "sites": [["Cs", "6c", 0, 0, 0.368], ["Na", "3a", 0, 0, 0], ["Sc", "9d", 0.5, 0, 0.5], ["F", "18h", 0.1264, 0.8736, 0.1789], ["F", "18h", 0.1479, 0.8521, 0.9374]], "relaxed_in": "r²SCAN", "starting_structure": "a calculated one from the Alexandria database"}, "ground_state": {"method": "r²SCAN", "program": "our DFT code", "energy_above_hull_meV_per_atom": 22, "magnetic_order": "none"}, "notes_on_the_results": {"notes": ["The highest energy at which Cs 5p holds most of the states is −4.40 eV, and the next band begins 0.85 eV above that."]}, "run_times": {"this_property": ["Our DFT code, r²SCAN single point with density of states (18 atoms, 4×4×4 k-mesh, 9×9×9 k-mesh for the density of states): 10 s on 16 vCPUs (AMD EPYC)."]}}